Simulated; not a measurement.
{"formula": "NaCuHf2Se5", "space_group": "Cmcm", "property": "Bader charges", "method": {"name": "r²SCAN, with Bader's analysis of the density", "program": "our DFT code", "known_error": "In our tests on over 100 crystals, our DFT code's and VASP's mean charges of an element differed by 0.01 e in the median, and by about 0.3 e at most, in perchlorates, where our DFT code's match a calculation with all the electrons."}, "notes": ["A Bader charge is not an oxidation state: in a salt it's usually smaller, and in an alloy it also counts how the atoms share the space.", "Our own script averages the atoms' charges, and gives any maximum of the density on a bond between two like atoms of a non-metal or metalloid to those atoms.", "The values leave out spin–orbit coupling.", "The remaining notes are on the crystal's structure and ground state.", "r²SCAN puts Cu's and Ag's filled d levels too high, so such a compound's gap is typically 0.6 to 1.1 eV too narrow, and can close."], "structure": {"cell": {"a": 3.795, "b": 13.787, "c": 16.299}, "sites": [["Na", "4c", 0, 0.0292, 0.25], ["Cu", "4c", 0, 0.3159, 0.25], ["Hf", "8f", 0, 0.2127, 0.599], ["Se", "4c", 0, 0.7038, 0.25], ["Se", "8f", 0, 0.1576, 0.0586], ["Se", "8f", 0, 0.4181, 0.1307]], "relaxed_in": "r²SCAN", "starting_structure": "a measured one from the Crystallography Open Database"}, "values": {"mean_charges_e": {"Na": 0.88, "Cu": 0.27, "Hf": 2.09, "Se": -1.07}, "mean_basin_volumes_Å3": {"Na": 10.1, "Cu": 13.6, "Hf": 13.1, "Se": 32.7}}, "ground_state": {"method": "r²SCAN", "program": "our DFT code", "energy_above_hull_meV_per_atom": 0, "magnetic_order": "none"}, "run_times": {"this_property": ["Our DFT code, r²SCAN single point with Bader charges (18 atoms, 120 k-points): 73 s on 4 vCPUs (AMD EPYC)."]}}